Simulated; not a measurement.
{"formula": "C15H19NO3", "space_group": "P2_1", "property": "band gap", "method": {"name": "HSE06, without phonons or spin–orbit coupling, but for the values that name the coupling", "program": "dft", "known_error": "In our tests on crystals of molecules or rare-gas atoms, HSE06's gap was 2 to 4.6 eV narrower than our G₀W₀'s and 3.8 narrower than one measured band gap, though 0.3 above one edge of absorption."}, "notes": ["Coordinates of k are in the reciprocal axes of the conventional cell."], "values": {"band_gap_eV": 5.36, "gap_type": "direct", "valence_top_at": "zone-boundary point k = (0.5, 0, −0.5)", "conduction_bottom_at": "zone-boundary point k = (0.5, 0, −0.5)", "least_direct_gap_eV": 5.36, "band_gap_with_spin_orbit_eV": 5.36}, "structure": {"cell": {"a": 7.505, "b": 9.201, "c": 9.501, "beta": 106.95}, "sites": [["C", "2a", 0.0242, 0, 0.1319], ["C", "2a", 0.012, 0.3717, 0.653], ["C", "2a", 0.0582, 0.5286, 0.0322], ["C", "2a", 0.1456, 0.2871, 0.5918], ["C", "2a", 0.1683, 0.7854, 0.3726], ["C", "2a", 0.1911, 0.3359, 0.4677], ["C", "2a", 0.2226, 0.1568, 0.6574], ["C", "2a", 0.2546, 0.7458, 0.8722], ["C", "2a", 0.2596, 0.5765, 0.0706], ["C", "2a", 0.2846, 0.4685, 0.841], ["C", "2a", 0.292, 0.6218, 0.7814], ["C", "2a", 0.3143, 0.2577, 0.4116], ["C", "2a", 0.3457, 0.0788, 0.6021], ["C", "2a", 0.3713, 0.4703, 0.0067], ["C", "2a", 0.3931, 0.1296, 0.4798], ["H", "2a", 0.0235, 0.1118, 0.9324], ["H", "2a", 0.022, 0.9739, 0.4096], ["H", "2a", 0.051, 0.1032, 0.1939], ["H", "2a", 0.0492, 0.4305, 0.0945], ["H", "2a", 0.14, 0.68, 0.3181], ["H", "2a", 0.1587, 0.9474, 0.1486], ["H", "2a", 0.1279, 0.4352, 0.4139], ["H", "2a", 0.1871, 0.1153, 0.7525], ["H", "2a", 0.2282, 0.7676, 0.4904], ["H", "2a", 0.199, 0.6348, 0.67], ["H", "2a", 0.2735, 0.8414, 0.3345], ["H", "2a", 0.251, 0.2872, -0.0012], ["H", "2a", 0.3213, 0.5872, 0.1891], ["H", "2a", 0.347, 0.2964, 0.314], ["H", "2a", 0.3658, 0.3957, 0.7931], ["H", "2a", 0.4012, 0.9769, 0.654], ["H", "2a", 0.4333, 0.6434, 0.776], ["H", "2a", 0.4897, 0.068, 0.4375], ["H", "2a", 0.5177, 0.5028, 0.0354], ["O", "2a", 0.2218, 0.8675, 0.8233], ["O", "2a", 0.2683, 0.7232, 0.015], ["O", "2a", 0.3633, 0.3292, 0.0653], ["N", "2a", 0.0966, 0.4048, 0.8113]], "relaxed_in": "r²SCAN+rVV10", "starting_structure": "a measured one from the Crystallography Open Database"}, "ground_state": {"method": "r²SCAN+rVV10", "program": "dft", "energy_above_hull_meV_per_atom": 164, "band_gap_eV": 4.32, "magnetic_order": "none"}, "notes_on_the_results": {"notes": ["The conduction bands are as low at the zone-boundary point k = (0.5, 0, 0), to within 0.01 eV.", "Spin–orbit coupling doesn't change the gap in r²SCAN on this structure, and so is taken not to change HSE06's.", "The remaining notes are on the crystal's structure and ground state.", "Its volume ends 5% smaller than in the measured structure from which it began. The calculation leaves out thermal and zero-point expansion."]}, "run_times": {"this_property": ["HSE06 single point with band energies (76 atoms, 12 k-points, bands at 6 k-points): 52 s on 16 vCPUs (Intel Xeon).", "r²SCAN single point, 2 runs (76 atoms): 19 s (20 k-points) and 39 s (60 k-points) on 16 vCPUs (Intel Xeon).", "r²SCAN single point with band energies, 3 runs (76 atoms, 20 k-points): from 18 s (bands at 31 k-points) to 31 s (bands at 70 k-points) on 16 vCPUs, summing to 69 s.", "r²SCAN+SOC single point with band energies (76 atoms, 20 k-points, with a search for the band edges over many further k-points): 3.0 min on 16 vCPUs (Intel Xeon).", "Together these used 97 vCPU-minutes.", "Of these, the runs added for a study of the band edges with spin–orbit coupling (methods run: r²SCAN, r²SCAN+SOC) used 83 vCPU-minutes.", "A calculation may also rest on runs that weren't added for it."]}}